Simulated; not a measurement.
{"formula": "LiSrRhF6", "space_group": "P312", "property": "refractive index and optical absorption", "method": {"name": "r²SCAN by independent particles, moved to HSE06's gap, without excitons, local fields, phonons or spin–orbit coupling", "program": "dft", "known_error": "In our tests on 54 crystals with direct gaps over 1.2 eV, it missed the refractive index measured below the gap by 3% on average, while Abbe numbers were about a quarter too high, and absorption near the edge was often only half the measured."}, "notes": ["If this gap lies between the filled and the empty d levels of Rh, excitations within that shell can absorb light far below it.", "The onsets share the error of HSE06's gap. In our tests on 13 compounds of Ru, Rh or Os without moments, to which it gave under 2.3 eV, HSE06's gap was always wider than the measured one, by 0.35 eV on average.", "The remaining notes are on the crystal's structure and ground state.", "In our tests on compounds of Rh, Ir, Pd, Pt or Au with oxygen or a halogen, the gap in r²SCAN was typically 30 to 50% narrower than HSE06's, which may itself be too wide."], "caution": "Some of these results are doubtful; see the notes after them.", "structure": {"cell": {"a": 5.211, "c": 5.289}, "sites": [["Li", "1a", 0, 0, 0], ["Sr", "1d", "1/3", "2/3", 0.5], ["Rh", "1e", "2/3", "1/3", 0], ["F", "6l", 0.3407, 0.03, 0.7901]], "relaxed_in": "r²SCAN", "starting_structure": "a calculated one from the Alexandria database"}, "values": {"refractive_index_at_long_wavelengths": 1.53, "electronic_permittivity": 2.35, "refractive_index_at_589_nm": 1.55, "refractive_index_at_589_nm_by_polarisation": {"across c": 1.55, "along c": 1.54}, "birefringence_at_long_wavelengths": 0.006, "birefringence_at_589_nm": 0.006, "abbe_number": 60, "onset_of_direct_absorption_at_1_per_μm_eV": 4.75, "onset_above_band_gap_eV": 0.07, "onset_of_direct_absorption_at_10_per_μm_eV": 7.88, "direct_absorption_at_589_nm_per_μm": 0, "efficiency_of_an_ideal_solar_cell_0.5_μm_thick_by_direct_absorption_percent": 0.0}, "ground_state": {"method": "r²SCAN", "program": "dft", "energy_above_hull_meV_per_atom": 2, "magnetic_order": "none"}, "notes_on_the_results": {"notes": ["Every transition is moved up by 1.91 eV, which makes the least direct gap 4.70 eV, as in HSE06. The band gap in HSE06 is 4.67 eV, and without phonons nothing is absorbed between the two.", "The transition across r²SCAN's least direct gap, at L, is forbidden or nearly so: its Kane energy 2|p|²/m is under 0.01 eV. No transition at that point up to 3.0 eV higher has a mean Kane energy of 1 eV.", "The polarisations' onsets lie close together: their spread, from where one reaches 1 per μm to where all do, is 0.04 eV.", "Up to 12 eV, the mean ε₂, smoothed by 0.1 eV, has peaks of 4.0 at 8.5 eV and 5.6 at 9.2 eV.", "Spin–orbit coupling, which is left out, narrows the least direct gap by 0.13 eV, and may move the onsets by as much."]}, "run_times": {"this_property": ["HSE06 single point with band energies (9 atoms, 81 k-points, bands at 6 k-points): 17 s on 16 vCPUs (AMD EPYC).", "r²SCAN single point with independent-particle optics (9 atoms, 150 k-points, 75-point k-mesh for the optics, 74 bands, k·p interpolation between the k-points): 23 s on 4 vCPUs (AMD EPYC).", "r²SCAN single point with independent-particle optics (9 atoms, 150 k-points, 1 k-point for the optics, 25 empty bands): 11 s on 4 vCPUs (AMD EPYC).", "Together these used 6.8 vCPU-minutes."]}}